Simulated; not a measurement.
{"formula": "Y2IrPdAl4", "space_group": "Amm2", "property": "optical response and colour of a metal", "method": {"name": "r²SCAN", "program": "dft", "known_error": "In our tests on 21 metals, its reflectance near 633 nm missed the measured one by 4 percentage points in the median, but by 19 to 28 in copper, TiN and AuAl₂, and in an earlier test by 38 in VN."}, "notes": ["The spectrum is that of independent particles, without local fields or spin–orbit coupling. The free electrons' damping isn't calculated, but taken as 0.1 eV. The transitions between bands are smeared by 0.1 eV, and their lifetimes, which would smooth peaks and dips, are left out.", "A reflectance is a flat surface's at normal incidence, and the colour is that of its mirror reflection in daylight. They and ε are means over polarisations. The film is free-standing and has that mean ε, and the sunlight is AM1.5G. The sphere is far smaller than the wavelength, and a value for a range is a mean over photon energy.", "The lowest plasmon is taken as the first energy at which ε₁ rises through zero with an ε₂ under 2, or under 5 if that zero is sharp. The strongest peak of energy loss can lie far higher. Over 8 eV ε₁ often grazes zero, so the plasmon can be many eV wide, and another zero could have counted. Its energy hasn't been tested against measurement."], "structure": {"cell": {"a": 7.024, "b": 4.201, "c": 10.33}, "sites": [["Y", "2a", 0, 0, 0], ["Y", "2b", 0.5, 0, 0.131], ["Ir", "2a", 0, 0, 0.2783], ["Pd", "2b", 0.5, 0, 0.8519], ["Al", "4c", 0.1929, 0, 0.7197], ["Al", "4c", 0.3032, 0, 0.4123]], "relaxed_in": "r²SCAN", "starting_structure": "a calculated one from the Open Quantum Materials Database"}, "values": {"unscreened_plasma_energy_of_free_electrons_eV": 3.84, "least_unscreened_plasma_energy_over_polarisations_eV": 3.05, "polarisation_of_plasmon_and_onset": "along b", "lowest_plasmon_eV": 15.23, "interband_onset_eV": null, "reflectance_percent": {"450 nm": 46, "550 nm": 53, "633 nm": 57, "650 nm": 58}, "permittivity_at_633_nm": {"ε1": -3.2, "ε2": 19}, "interband_ε2": {"0.5 eV": 48, "0.75 eV": 35, "1 eV": 24, "1.25 eV": 20, "1.5 eV": 21, "2 eV": 18, "3 eV": 12, "5 eV": 8.2}, "plasmonic_quality_−ε1/ε2_at_633_nm": 0.17, "colour_CIELAB": {"L*": 78, "a*": 0, "b*": 7, "C*": 7}, "sunlight_absorbed_by_an_opaque_piece_percent": 44, "daylight_through_a_10_nm_film_percent": 28, "width_of_hyperbolic_range_eV": 0.0, "absorption_of_a_small_sphere_in_water_um2_per_um3": {"400 to 700 nm": 19, "700 to 1350 nm": 5.9}, "mean_interband_ε2_from_800_to_2500_nm": 28}, "ground_state": {"method": "r²SCAN", "program": "dft", "energy_above_hull_meV_per_atom": 28, "magnetic_order": "none"}, "notes_on_the_results": {"notes": ["The free electrons' plasma energy is 3.84 eV (3.0 along a, 4.7 along b and 3.6 along c). The plasmon is given for light polarised along b, where the crystal conducts best. That polarisation's ε₁ first rises through zero at 3.11 eV, but with an ε₂ of 7.2 that is too damped to count as a plasmon. The lowest zero that is sharp, or has little loss, is the plasmon at 15.23 eV.", "For light polarised along b, the ε₂ of the transitions between bands is already over 1 at 0.3 eV, the lowest energy that is looked at, so no onset is given. A clear window, in which it stays under 1 just above the plasmon, is looked for only where the plasmon lies under 5 eV.", "At 633 nm, by axis, ε is −4.1 + 23i along a, −6.8 + 15i along b and 1.1 + 20i along c. Depending on the polarisation, it reflects 59% along a, 60% along b and 53% along c, a contrast of 7 points.", "The absorption of a small sphere of it in water has no strong, clear peak between 0.5 and 5 eV, but rises to 54 μm² per μm³ by 5 eV. The sphere's plasmon needs ε₁ near −3.5 and a small ε₂.", "From 3.11 eV to 4.58 eV, ε₁ is negative for one polarisation and positive for another, and that is the widest of several such stretches. But to count as hyperbolic it has to be larger in size than ε₂ in both, and no such range is 0.05 eV wide. Within that stretch it comes nearest at 3.88 eV, where ε is −3.0 + 10i along a, 2.3 + 8.1i along b and −1.6 + 8.1i along c."]}, "run_times": {"this_property": ["r²SCAN single point with independent-particle optics (8 atoms, 360 k-points, 101 bands, k·p interpolation between the k-points): 87 s on 4 vCPUs (AMD EPYC)."]}}